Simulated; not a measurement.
{"material": "amorphous Si₆₈H₃₂ at 1.842 g/cm³", "family": "covalent amorphous films", "design": {"base": "Si", "second": "H", "second_percent": 32, "third": null, "third_percent": 0, "fourth": null, "fourth_percent": 0, "packing": 85}, "nominal_atomic_percent": {"H": 32.0, "Si": 68.0}, "method": "One cell of this glass, which learned potentials quenched from the melt and DFT then relaxed. One cell's values scatter about the glass's. Springs hindered gas molecules from forming while it was hot, and where there is Si they also hinder any O from bonding to C or H. The density is an input. So fast a quench leaves far more dangling bonds than a real film has, and the composition may really crystallise or unmix. VASP then calculated the cells in r²SCAN+rVV10 at one k-point, without spin. A cell counts as relaxed if no force is over 0.15 eV/Å. A learned potential proposes how the ions follow a strain or a field, and directions in which it slides are pinned. That can leave one cell's modulus a fifth too high. The moduli are Voigt's averages, an upper bound. Neighbours are counted within 0.4 Å of the sum of their covalent radii but not across four-membered rings, and their means are over the atoms other than hydrogen. The mean bond length averages each kind of bond's median, and leaves out bonds to hydrogen. The formation energy is from the elements' crystals and molecules, whose runs had their own cutoff and k-meshes, with no correction. The electrons' responses are plain r²SCAN's. The spectrum is of independent electrons on a finer mesh, with the empty bands raised by HSE06's shift. The index is at 633 nm, from ε∞ in a finite field, with that spectrum's dispersion. A defect's absorption can pull a cell's index below √ε∞.", "check_against_measurements": {"summary": "Against measurements on deposited films, at their measured densities, this method's mean error, and its root-mean-square error in a change, were: Young's modulus 15% high and 31% (9 cases, and 4 with no value); index 31% high and 76% (10 cases, and 7 with no value); dielectric constant κ 4% low and 23% (13 cases, and 1 with no value). Over amorphous materials of all sorts, they were 1% high and 2% for 50 bond lengths, and 1% high and 13% for 53 coordination numbers. The index did no better than predicting no change. No formation energy or thermal conductivity was compared.", "properties": {"Young's modulus": {"bar": "missed, with an error in a change of 31%, against a bar of 22% and 143% for predicting no change", "least_change_taken_as_resolved": "37%"}, "dielectric constant κ": {"bar": "missed, with an error in a change of 23%, against a bar of 15% and 40% for predicting no change", "least_change_taken_as_resolved": "27%"}, "mean bond length": {"bar": "missed, with an error in a change of 2.7% among films, against a bar of 2% and 22% for predicting no change", "least_change_taken_as_resolved": "4%"}, "mean coordination number": {"bar": "missed, with an error in a change of 13% (15% among films), against a bar of 10% and 69% for predicting no change", "least_change_taken_as_resolved": "17%"}}, "failed": {"refractive index": "an error in a change of 76%, against a bar of 3.5% and 18% for predicting no change"}}, "caution": "Some of these results are doubtful; see the notes after them.", "atoms_in_the_cell": {"H": 42, "Si": 89}, "density_g_per_cm3": 1.842, "youngs_modulus_gpa": 58.2, "mean_coordination": 3.989, "mean_bond_length_angstrom": 2.36, "formation_energy_ev_per_atom": 0.19, "pressure_gpa": -0.318, "bulk_modulus_gpa": 38.045, "shear_modulus_gpa": 23.373, "hse06_gap_between_levels_at_gamma_ev": 0.399, "failures": ["It gave no response to a field. Its gap in r²SCAN is under 0.25 eV, which is too narrow for a finite field."], "structure_from_the_learned_potential": {"cubic_cell_side_angstrom": 13.184, "positions_angstrom": {"H": [[12.355, 12.375, 3.545], [2.793, 5.05, 0.948], [10.276, 0.132, 9.18], [1.346, 0.929, 3.157], [3.703, 1.225, 12.541], [7.472, 0.334, 12.771], [10.154, 12.398, 4.427], [2.266, 0.679, 9.17], [6.414, 0.555, 2.876], [1.057, 3.397, 1.241], [12.261, 6.012, 1.561], [0.762, 2.757, 6.904], [4.809, 4.227, 1.14], [2.006, 12.584, 11.988], [12.766, 4.632, 7.247], [9.299, 10.785, 0.277], [12.896, 2.448, 4.005], [6.778, 5.503, 12.978], [5.181, 2.866, 11.325], [12.778, 1.172, 9.517], [12.01, 12.821, 7.737], [10.999, 1.482, 4.288], [6.767, 11.691, 4.505], [6.593, 10.753, 1.928], [11.253, 2.775, 10.356], [8.094, 3.167, 1.035], [9.547, 1.252, 2.406], [4.832, 1.101, 9.881], [12.485, 11.532, 11.864], [1.1, 11.256, 2.752], [12.129, 6.008, 12.736], [3.44, 12.057, 10.158], [9.07, 1.493, 10.212], [8.906, 11.112, 2.183], [11.283, 3.983, 0.545], [5.469, 1.228, 0.946], [11.165, 3.033, 2.477], [12.01, 10.585, 1.089], [2.858, 0.037, 4.508], [3.305, 0.335, 1.551], [1.914, 3.18, 12.28], [12.965, 11.327, 8.402]], "Si": [[2.926, 11.536, 11.453], [1.645, 9.625, 11.012], [5.206, 10.257, 1.674], [11.755, 10.664, 8.965], [8.748, 1.303, 7.074], [2.11, 5.413, 5.662], [0.118, 7.725, 8.038], [6.69, 5.311, 9.865], [11.188, 8.7, 12.145], [6.15, 11.998, 8.192], [5.739, 0.967, 4.14], [12.735, 6.3, 9.791], [3.908, 6.769, 5.176], [4.916, 11.474, 12.774], [4.312, 0.446, 0.461], [2.757, 10.07, 6.988], [7.303, 8.442, 8.142], [8.659, 4.288, 9.184], [11.578, 4.433, 6.362], [9.603, 7.67, 8.318], [7.52, 8.501, 12.497], [0.535, 7.125, 5.82], [5.428, 7.926, 1.382], [10.6, 7.083, 10.416], [4.033, 3.072, 8.125], [5.698, 6.777, 8.436], [1.648, 4.375, 11.43], [1.156, 1.393, 6.418], [5.648, 5.802, 6.368], [3.394, 6.725, 9.008], [11.868, 9.89, 5.316], [4.219, 7.483, 12.508], [6.599, 10.12, 9.573], [6.918, 6.926, 4.796], [8.09, 1.981, 9.205], [0.491, 6.292, 11.964], [8.538, 3.558, 4.171], [6.855, 12.642, 11.727], [5.459, 3.521, 6.274], [6.685, 8.965, 5.952], [2.424, 4.799, 7.903], [4.341, 9.044, 5.567], [5.165, 6.581, 3.237], [9.482, 5.236, 11.25], [0.562, 4.213, 9.327], [9.806, 11.936, 8.902], [12.259, 0.384, 6.495], [8.325, 12.143, 7.041], [2.944, 0.943, 7.868], [12.568, 10.245, 11.106], [11.574, 12.15, 4.79], [3.609, 5.618, 11.066], [12.29, 5.835, 4.507], [7.799, 8.078, 1.593], [5.52, 9.323, 11.59], [5.561, 4.459, 2.406], [8.747, 9.892, 3.022], [4.015, 12.154, 7.099], [7.829, 4.223, 2.064], [0.269, 6.183, 2.451], [10.223, 2.235, 3.292], [2.102, 8.713, 8.842], [4.011, 10.467, 3.671], [6.22, 0.586, 9.782], [7.82, 10.788, 5.061], [1.912, 8.034, 12.745], [11.954, 9.1, 1.272], [9.277, 9.953, 12.228], [9.214, 6.118, 1.701], [10.309, 6.672, 3.714], [8.815, 5.676, 5.166], [2.468, 3.786, 3.959], [12.126, 2.469, 9.185], [0.999, 9.436, 5.351], [4.947, 3.86, 10.241], [11.383, 8.965, 7.468], [10.817, 8.915, 3.394], [4.153, 12.545, 4.791], [0.957, 8.368, 1.706], [4.682, 3.074, 4.077], [1.103, 1.969, 4.188], [9.673, 5.504, 7.348], [10.724, 5.26, 0.031], [7.228, 2.179, 5.546], [1.765, 9.999, 3.215], [7.47, 6.226, 11.869], [1.768, 4.531, 1.888], [8.362, 11.249, 10.598], [10.988, 2.224, 7.057]]}}, "structure_relaxed_by_dft": {"cubic_cell_side_angstrom": 13.184, "positions_angstrom": {"H": [[12.294, 12.347, 3.512], [2.791, 5.041, 0.872], [10.275, 0.134, 9.11], [1.306, 0.927, 3.145], [3.575, 1.382, 12.671], [7.478, 0.392, 12.735], [10.123, 12.4, 4.519], [2.223, 0.713, 9.167], [6.421, 0.527, 2.878], [1.065, 3.357, 1.227], [12.261, 6.053, 1.557], [0.756, 2.77, 6.902], [4.78, 4.227, 1.162], [1.968, 12.666, 11.875], [12.785, 4.638, 7.243], [9.313, 10.773, 0.27], [12.906, 2.515, 4.023], [6.79, 5.488, 12.99], [5.169, 2.811, 11.312], [12.772, 1.138, 9.519], [12.1, 12.823, 7.737], [11.014, 1.488, 4.336], [6.717, 11.694, 4.52], [6.606, 10.763, 1.909], [11.232, 2.794, 10.314], [8.145, 3.153, 1.037], [9.532, 1.238, 2.466], [4.844, 1.102, 9.811], [12.423, 11.536, 11.848], [1.117, 11.234, 2.777], [12.194, 5.98, 12.703], [3.459, 12.021, 10.112], [9.07, 1.481, 10.202], [8.935, 11.114, 2.172], [11.276, 3.981, 0.56], [5.438, 1.452, 0.972], [11.158, 3.036, 2.491], [12.014, 10.576, 1.065], [2.836, 0.017, 4.505], [3.361, 0.445, 1.695], [1.877, 3.131, 12.265], [12.984, 11.326, 8.417]], "Si": [[2.931, 11.603, 11.447], [1.659, 9.66, 11.046], [5.201, 10.307, 1.642], [11.763, 10.662, 8.968], [8.772, 1.285, 7.048], [2.088, 5.387, 5.649], [0.115, 7.716, 8.059], [6.668, 5.298, 9.868], [11.187, 8.685, 12.164], [6.159, 11.976, 8.193], [5.745, 0.971, 4.133], [12.752, 6.266, 9.787], [3.881, 6.745, 5.188], [4.887, 11.593, 12.796], [4.297, 0.599, 0.534], [2.761, 10.059, 7.0], [7.315, 8.432, 8.163], [8.628, 4.274, 9.142], [11.592, 4.434, 6.362], [9.612, 7.659, 8.341], [7.523, 8.466, 12.478], [0.548, 7.118, 5.845], [5.39, 7.947, 1.404], [10.62, 7.062, 10.437], [4.033, 3.066, 8.121], [5.686, 6.779, 8.439], [1.647, 4.324, 11.411], [1.177, 1.419, 6.399], [5.641, 5.807, 6.368], [3.384, 6.713, 9.04], [11.875, 9.866, 5.313], [4.245, 7.472, 12.483], [6.586, 10.103, 9.59], [6.925, 6.921, 4.805], [8.09, 1.96, 9.184], [0.537, 6.273, 11.945], [8.529, 3.566, 4.178], [6.837, 12.651, 11.748], [5.462, 3.529, 6.277], [6.693, 8.939, 5.965], [2.422, 4.792, 7.893], [4.353, 9.019, 5.582], [5.165, 6.582, 3.259], [9.483, 5.203, 11.214], [0.568, 4.184, 9.307], [9.801, 11.922, 8.892], [12.305, 0.372, 6.48], [8.323, 12.117, 7.019], [2.936, 0.943, 7.873], [12.559, 10.236, 11.116], [11.564, 12.131, 4.795], [3.614, 5.589, 11.094], [12.313, 5.844, 4.508], [7.773, 8.076, 1.6], [5.515, 9.338, 11.611], [5.569, 4.461, 2.407], [8.734, 9.897, 3.011], [4.019, 12.152, 7.107], [7.841, 4.212, 2.051], [0.288, 6.162, 2.441], [10.229, 2.234, 3.33], [2.094, 8.71, 8.876], [4.056, 10.452, 3.683], [6.227, 0.568, 9.774], [7.781, 10.775, 5.045], [1.941, 8.041, 12.752], [11.965, 9.093, 1.285], [9.265, 9.941, 12.22], [9.195, 6.125, 1.698], [10.334, 6.635, 3.694], [8.825, 5.696, 5.155], [2.482, 3.796, 3.92], [12.133, 2.444, 9.172], [1.016, 9.42, 5.359], [4.938, 3.819, 10.238], [11.383, 8.96, 7.477], [10.803, 8.892, 3.39], [4.146, 12.545, 4.793], [0.974, 8.346, 1.718], [4.69, 3.08, 4.084], [1.104, 1.987, 4.166], [9.677, 5.501, 7.342], [10.699, 5.245, 0.014], [7.228, 2.181, 5.561], [1.797, 9.978, 3.227], [7.476, 6.212, 11.868], [1.777, 4.517, 1.829], [8.355, 11.259, 10.599], [11.015, 2.208, 7.035]]}}, "notes_on_the_results": {"known_limit": "A later test found that the cells of amorphous Si₆₈H₃₂ at 1.842 g/cm³ (a packing of 85) have partly unmixed. On average, Si is 88% of the atoms in a cell's richer half and 50% in the other, where a random mix would give about 75% and 61%. The means over the cells may therefore depend on their size, and needn't be a uniform film's. "}, "run_times": ["melt and quenches on learned NEPs in LAMMPS, and an anneal on PET-MAD-S 1.6, 6 runs (131 to 132 atoms): 2,768 to 7,304 s each on 4 vCPUs (AMD EPYC, Intel Xeon).", "r²SCAN+rVV10 relaxation in VASP, 6 runs (131 to 132 atoms): 232 to 776 s each on 16 vCPUs (AMD EPYC, Intel Xeon).", "r²SCAN response to a field in VASP, with no result, 2 runs: 47 to 70 s each on 16 vCPUs (AMD EPYC, Intel Xeon).", "r²SCAN+rVV10 elastic constants in VASP, 6 runs (131 to 132 atoms): 637 to 1,149 s each on 16 vCPUs (AMD EPYC, Intel Xeon).", "HSE06 levels in VASP, 4 runs (131 atoms): 90 to 127 s each on 16 vCPUs (AMD EPYC, Intel Xeon).", "r²SCAN optical spectrum in VASP, 4 runs (131 atoms): 322 to 640 s each on 16 vCPUs (AMD EPYC, Intel Xeon).", "r²SCAN response to a field in VASP, 2 runs (131 atoms): 432 to 1,283 s each on 16 vCPUs (AMD EPYC, Intel Xeon).", "r²SCAN+rVV10 force constants in VASP, 2 runs (131 atoms): 404 to 622 s each on 16 vCPUs (AMD EPYC, Intel Xeon)."]}